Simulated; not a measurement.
{"formula": "K2BaPu3O12", "space_group": "P-1", "property": "relaxed structure and formation energy", "method": {"name": "r²SCAN+U (U = 1 eV on Pu)", "program": "dft", "known_error": "On 18 oxides and halides of Np and Pu in our tests, each left out of the fit of its elements' energies, it missed measured formation enthalpies by 0.04 eV per atom on average, but, partly against estimated enthalpies, it put some halides 0.05 to 0.27 too low."}, "notes": ["A learned potential took the relaxation's first steps, and DFT finished it. No distortion of lower symmetry was looked for, except any that an order of spins or orbitals brings, so the crystal may be unstable against one.", "The values with spin–orbit coupling rest on a further run, with no atom moved and the spins started along c. All the others leave it out.", "The hull is built from a list of measured and predicted phases of these elements, in the same method. Most of those were relaxed by a learned potential and then loosely by DFT, which in a few left the potential's cell as it was.", "The energies of the metals with a U, and of O₂, F₂ and Cl₂, each have a shift that is fitted to measured formation enthalpies.", "The density takes Pu's mass number as 244.", "A label such as Pu1 counts that element's sites, in the structure's order.", "The crystal's structure is within 0.1 Å of space group C2/m.", "The formation energy is relative to bcc K, bcc Ba, Pu's fitted energy and O₂'s fitted energy.", "Our list of phases has no other structure of this formula, so none was compared.", "The moments on plutonium are the spins alone, without the orbital moment, which opposes the spin and is usually as large or larger. The real moments on plutonium, and their order, may be quite different, or they may vanish.", "Plutonium has no stable isotope, so this crystal is radioactive.", "The formation energy isn't corrected for spin–orbit coupling.", "In our tests on NpO₂ and PuO₂, the gap in r²SCAN+U was 0.9 to 1.4 eV too narrow (against the measured gaps in McCleskey et al., J. Appl. Phys. 113, 013515, 2013).", "With spin–orbit coupling a gap in r²SCAN+U is usually too narrow, so it needn't be nearer the real one than the gap without.", "r²SCAN+U can choose the wrong magnetic order, or give one to a crystal that really has none.", "With a U, an order of the f orbitals can distort a crystal far more than it really does."], "caution": "Some of these results are doubtful; see the notes after them.", "values": {"formation_energy_eV_per_atom": -2.519, "energy_above_hull_meV_per_atom": 67, "band_gap_eV": 1.59, "gap_is_direct": false, "least_direct_gap_eV": 1.64, "density_g_per_cm3": 6.01, "volume_Å3_per_atom": 17.48, "magnetic_order": "ferrimagnetic", "kind_of_order_is_decided_in_this_method": false, "net_moment_μB_per_formula_unit": 2.0, "band_gap_with_spin_orbit_eV": 1.13, "dimensions_of_bonding": 3, "is_polar": false, "nearest_neighbours_Å": {"Pu–O": 1.79, "K–O": 2.72, "Ba–O": 2.88}, "neighbours": {"K": "6 O at 2.72 to 3.25 Å [3 more O at 3.60 to 3.70 Å]", "Ba": "12 O at 2.88 to 3.09 Å", "Pu1": "6 O (2 at 1.79, 2 at 2.21 and 2 at 2.26 Å, the nearest two 180° apart) [PuO₆ octahedron, uneven bonds, angles 83 to 97°]", "Pu2": "6 O (2 at 1.82, 2 at 2.08 and 2 at 2.12 Å, the nearest two 180° apart) [PuO₆ octahedron, uneven bonds, angles 87 to 93°]", "Pu3": "6 O (2 at 1.82, 2 at 2.03 and 2 at 2.16 Å) [PuO₆ octahedron, uneven bonds]", "O1, O4 and O5": "2 Pu at 2.03 to 2.26 Å (135 to 142° apart), 1 Ba at 2.89 to 2.95 Å and 1 K at 2.98 to 3.25 Å", "O2, O3 and O6": "1 Pu at 1.79 to 1.82 Å, 1 K at 2.72 to 2.85 Å and 1 Ba at 2.88 to 3.09 Å"}, "shortest_distances_of_other_pairs_Å": {"Ba–Pu": 3.6, "K–K": 3.95, "Pu–Pu": 3.97}, "lowest_mixture_of_other_formulas": [{"formula": "K2Pu2O7", "space_group": "P-1", "share_of_atoms": 0.611, "formation_energy_eV_per_atom": -2.598, "structure_is_by_analogy": true}, {"formula": "BaPuO4", "space_group": "Pbcm", "share_of_atoms": 0.333, "formation_energy_eV_per_atom": -2.996, "structure_is_by_analogy": true}, {"formula": "O2", "share_of_atoms": 0.056}], "energy_above_that_mixture_meV_per_atom": 67}, "structure": {"cell": {"a": 7.208, "b": 7.227, "c": 7.56, "alpha": 65.09, "beta": 65, "gamma": 68.22}, "sites": [["K", "2i", 0.4165, 0.417, 0.3316], ["Ba", "1a", 0, 0, 0], ["Pu", "1b", 0, 0, 0.5], ["Pu", "1c", 0, 0.5, 0], ["Pu", "1d", 0.5, 0, 0], ["O", "2i", 0.1179, 0.7359, 0.7414], ["O", "2i", 0.1353, 0.1459, 0.526], ["O", "2i", 0.1346, 0.5496, 0.1268], ["O", "2i", 0.2653, 0.2711, 0.8964], ["O", "2i", 0.268, 0.8808, 0.2487], ["O", "2i", 0.4546, 0.8729, 0.8637]], "relaxed_in": "r²SCAN+U (U = 1 eV on Pu)", "before_relaxation": {"source": "a calculated one from the Alexandria database", "space_group": "R-3m", "cell": {"a": 8.04, "c": 17.417}, "sites": [["K", "6c", 0, 0, 0.3836], ["Ba", "3a", 0, 0, 0], ["Pu", "9d", 0.5, 0, 0.5], ["O", "18h", 0.1248, 0.8752, 0.1425], ["O", "18h", 0.1396, 0.8604, 0.7291]]}}, "notes_on_the_results": {"notes": ["The crystal's relaxation began in space group R-3m with 18 atoms in the primitive cell, and didn't keep that symmetry.", "Through its 12 O, Ba shares faces with 6 Pu. Through its 6 O, each Pu shares faces with 2 Ba, and corners with 4 Pu (Pu–O–Pu 135 to 142°). That count leaves out K.", "The magnetic order is undecided, since the lowest states are too close to rank with confidence.", "Occupations of the f shells' natural orbitals, out of 1 for each spin, with U = 1 eV on Pu: Pu2, majority 0.99, 0.63, 0.48, 0.40, 0.27, 0.24, 0.18 and minority 0.56, 0.30, 0.28, 0.22, 0.20, 0.16, 0.00; Pu3, majority 0.99, 0.63, 0.48, 0.37, 0.26, 0.25, 0.17 and minority 0.56, 0.33, 0.26, 0.23, 0.21, 0.18, 0.00; Pu1, majority 0.99, 0.98, 0.65, 0.33, 0.32, 0.16, 0.13 and minority 0.56, 0.25, 0.24, 0.13, 0.12, 0.06, 0.00. These 5f orbitals are found without spin–orbit coupling, which would mix them, so the real states are combinations of them.", "The electrons with a U may settle in several states, and this is the lowest that a search found in this cell. The orbitals with a U have less symmetry than the starting structure, and the atoms were free to follow.", "The band gap is indirect, from the zone-boundary point k = (0.5, 0, 0) to the zone-boundary point k = (0.5, 0.5, 0). Both edges of the gap belong to the majority spin. The least direct gap within one spin lies at Γ. Here k is in the reciprocal axes of the conventional cell."]}, "run_times": {"relaxation_and_ground_state": ["The learned potential PET-OMat, first guess at the structure, which DFT may not use (18 atoms): 7 s on 4 vCPUs (Intel Xeon).", "r²SCAN+U single point, 9 runs (18 atoms): from 31 s to 7.3 min (both of those: 3×3×3 k-mesh, spin-polarised) on 4 vCPUs (Intel Xeon), summing to 34 min.", "r²SCAN+U single point, 31 runs: from 12 s (18 atoms, 3×3×3 k-mesh, spin-polarised, light settings) to 23 min (36 atoms, 72 k-points, spin-polarised) on 16 vCPUs, summing to 82 min.", "r²SCAN+U search for the lowest filling of the orbitals, 3 runs (18 atoms, spin-polarised, light settings): from 92 s (12 k-points) to 4.7 min (8 k-points) on 4 vCPUs (Intel Xeon), summing to 9.2 min.", "r²SCAN+U relaxation, 6 runs (spin-polarised): from 2.9 min (18 atoms, 5×5×5 k-mesh, 2 steps) to 25 min (18 atoms, 4×4×4 k-mesh, 25 steps) on 16 vCPUs, summing to 73 min.", "r²SCAN+U single point with band energies, 3 runs (18 atoms, spin-polarised): from 30 s (3×3×3 k-mesh, bands at 15 k-points) to 2.4 min (144 k-points, bands at 155 k-points) on 16 vCPUs (Intel Xeon), summing to 5.0 min.", "r²SCAN+U+SOC single point with band energies, 2 runs (18 atoms, 3×3×3 k-mesh): 2.5 min (bands at 15 k-points) and 20 min (with a search for the band edges over many further k-points) on 16 vCPUs.", "Together these used 52 vCPU-hours."]}}